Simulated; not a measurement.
{"formula": "LaPO4", "space_group": "P2_1/c", "property": "the bulk modulus, at the volume where the RPA's energy is least", "method": {"name": "the RPA on the bulk modulus, starting from the crystal as relaxed in r²SCAN", "program": "VASP 6.6.1; our DFT code", "by_quantity": ["bulk modulus: RPA"], "in_general": "Exact exchange plus correlation in the random-phase approximation (RPA), on r²SCAN's orbitals, at five volumes, without vibrations. The ground state's own method gives the curve's shape. Against measurements listed by Goldzak et al. (2022) and Levämäki et al. (2014), it missed on average by 2% for seven simple insulators, 4% for ten nonmagnetic transition metals and 7% for five soft metals. r²SCAN missed by 3, 8 and 6%. VASP gives the exchange and correlation energies, or our DFT code for a soft metal, and in a check the other repeats them. Our own scripts choose the cells, combine and extrapolate the runs, and fit the curve.", "caveats": ["The error is judged from the energies' scatter and their changes with the settings, and from the error of the volume, on which a modulus depends steeply. It leaves out the RPA's own error."]}, "notes": ["VASP calculated the energy by the RPA, with exact exchange, on r²SCAN's orbitals, at 10.53, 11.63, 12.86, 14.21 and 15.70 Å³ per atom. The cell's shape changes as it does under a slight pressure in r²SCAN. At each volume, r²SCAN relaxed the atoms.", "The error is judged from the energies' scatter and their changes with the settings, and from the error of the volume, on which a modulus depends steeply. It leaves out the RPA's own error. The calculations went as far as 16 k-points."], "structure": {"cell": {"a": 6.511, "b": 7.098, "c": 8.299, "beta": 126.42}, "sites": [["La", "4e", 0.1818, 0.16, 0.2826], ["P", "4e", 0.3078, 0.6637, 0.1953], ["O", "4e", 0.1172, 0.6694, 0.6194], ["O", "4e", 0.1959, 0.5078, 0.2507], ["O", "4e", 0.3292, 0.6074, 0.0264], ["O", "4e", 0.4187, 0.215, 0.1291]], "relaxed_in": "r²SCAN", "starting_structure": "a measured one from the Crystallography Open Database"}, "values": {"bulk_modulus_by_the_RPA_in_GPa": 126}, "notes_on_the_results": {"notes": ["Bulk modulus by the RPA: 126 ± 9 GPa, at zero pressure and without vibrations. That is at 12.71 Å³ per atom, where its energy is least.", "From the same cells r²SCAN gives 116 GPa, at its own 12.86 Å³ per atom, and 124 at the RPA's volume.", "At those volumes the RPA's energy lies 209, 47, 0, 51 and 148 meV per atom above the lowest of them, and r²SCAN's figures are 219, 50, 0, 40 and 127.", "r²SCAN's curve is scaled and tilted to fit the RPA's energies, which scatter about it by 2.7 meV per atom. The symmetry is kept, so nothing here tests whether the crystal is stable."], "on_the_method": {"uncertainty_of_the_calculation": {"bulk modulus": "9 GPa"}}}, "run_times": {"this_calculation": ["Our DFT code, r²SCAN relaxation in a fixed cell, 9 runs (24 atoms, 126 k-points): from 13 s (1 step) to 3.2 min (9 steps) on 16 vCPUs, summing to 14 min."]}}